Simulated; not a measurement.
{"formula": "ErNiGa2", "space_group": "Cmcm", "property": "Bader charges", "method": {"name": "r²SCAN, with Bader's analysis of the density", "program": "our DFT code", "known_error": "In our tests on ten compounds of lanthanides with 4f in the core, our DFT code's charge on the lanthanide was 0.03 to 0.08 e higher than VASP's, and no other element's differed by more."}, "notes": ["A Bader charge is not an oxidation state: in a salt it's usually smaller, and in an alloy it also counts how the atoms share the space.", "Our own script averages the atoms' charges, and gives any maximum of the density on a bond between two like atoms of a non-metal or metalloid to those atoms.", "Electrons between the atoms, as in an electride, count as an atom's unless the density has a maximum there.", "The remaining notes are on the crystal's structure and ground state.", "Er is calculated as trivalent, with its 4f electrons held in the core, so their moment and levels are left out. Its PAW file is pslibrary's, regenerated with an added f projector that was set by agreement with VASP."], "caution": "The crystal's structure or ground state is in some doubt; see the notes after the results.", "values": {"mean_charges_e": {"Er": 1.54, "Ni": -0.85, "Ga": -0.34}, "mean_basin_volumes_Å3": {"Er": 15.6, "Ni": 15.7, "Ga": 17.6}}, "structure": {"cell": {"a": 4.077, "b": 9.922, "c": 6.57}, "sites": [["Er", "4c", 0, 0.0725, 0.25], ["Ni", "4c", 0, 0.7904, 0.25], ["Ga", "8f", 0, 0.3562, 0.054]], "relaxed_in": "r²SCAN", "starting_structure": "a calculated one from the Materials Project"}, "ground_state": {"method": "r²SCAN", "program": "our DFT code", "energy_above_hull_meV_per_atom": 0, "magnetic_order_without_4f_moments": "none"}, "notes_on_the_results": {"notes": ["The remaining notes are on the crystal's structure and ground state.", "Learned potentials relaxed some other structures of this formula and put them higher, and DFT didn't calculate them, so one may still be lower."]}, "run_times": {"this_property": ["Our DFT code, r²SCAN single point with Bader charges (8 atoms, 750 k-points): 93 s on 4 vCPUs (Intel Xeon)."]}}